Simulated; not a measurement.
{"formula": "CuHg2BSe4", "space_group": "I-4", "property": "Seebeck coefficient against doping and temperature", "of": {"carriers": "holes"}, "method": {"name": "Boltzmann equation at a constant relaxation time, on HSE06's bands with spin–orbit coupling", "program": "The DFT code and BoltzTraP2 26.3.1", "known_error": "In our tests on five undoped semimetals at 300 K, it had the wrong sign in two, and missed the measured coefficients by 8 to 79 μV/K, while it gave another, Fe₂VAl, a false gap of about 1 eV. In later tests with the DFT code on ScAs and WSi₂, whose bands overlap by over 1 eV, it had the right signs, and missed their small coefficients by up to 7 μV/K. In our tests on 16 doped crystals with gaps under 1 eV in r²SCAN, it missed 66 measured coefficients by 20 μV/K in the median, and nine in ten by under 70. Our tests had bands that were fitted to HSE06's levels at fewer k-points."}, "notes": ["Each mass is that of one parabolic band with as many holes and the same conductivity or Seebeck coefficient. Those are of the holes alone, and count the undoped crystal's own among them.", "The values without an axis are for grains of all orientations side by side.", "While one sign of carrier conducts, the coefficient depends on how the relaxation time changes with energy, and not on its length. The second set of values has scattering in proportion to the density of states, which in doped crystals missed measurements by more, nearly always falling short, and sometimes had the wrong sign.", "Doping only moves the Fermi level in the static crystal's bands, which is crude at 10²¹ per cm³. Phonon drag and polarons are left out, and whether the crystal can be so doped or so heated isn't calculated.", "The remaining notes are on the crystal's structure and ground state.", "r²SCAN puts Cu's and Ag's filled d levels too high, so such a compound's gap is typically 0.6 to 1.1 eV too narrow, and can close."], "caution": "Some of these results are doubtful; see the notes after them.", "structure": {"cell": {"a": 5.775, "c": 10.766}, "sites": [["Cu", "2a", 0, 0, 0], ["Hg", "2b", 0, 0, 0.5], ["Hg", "2c", 0, 0.5, 0.25], ["B", "2d", 0, 0.5, 0.75], ["Se", "8g", 0.1837, 0.2766, 0.8656]], "relaxed_in": "r²SCAN", "starting_structure": "a calculated one from the Alexandria database"}, "values": {"net_doping_per_cm3": [1e+18, 1e+19, 1e+20, 1e+21], "seebeck_coefficient_microvolt_per_K": {"300 K": [469, 284, 134, 59], "600 K": [604, 414, 234, 113], "900 K": [75, 482, 308, 154]}, "seebeck_coefficient_with_scattering_by_density_of_states_microvolt_per_K": {"300 K": [327, 156, 68, 5], "600 K": [316, 288, 130, 23], "900 K": [-399, 0, 182, 52]}, "seebeck_coefficient_by_axis_microvolt_per_K": {"a": {"300 K": [462, 280, 135, 60], "600 K": [603, 414, 235, 116], "900 K": [34, 481, 310, 156]}, "c": {"300 K": [483, 293, 133, 57], "600 K": [606, 414, 232, 108], "900 K": [170, 483, 304, 150]}}, "conductivity_over_relaxation_time_1e18_per_ohm_m_s": {"300 K": [0.04, 0.38, 3.5, 29], "600 K": [0.034, 0.34, 3.2, 27], "900 K": [0.07, 0.3, 2.9, 25]}, "conductivity_over_relaxation_time_by_axis_1e18_per_ohm_m_s": {"a": {"300 K": [0.04, 0.38, 3.4, 28], "600 K": [0.033, 0.33, 3.2, 27], "900 K": [0.074, 0.29, 2.8, 24]}, "c": {"300 K": [0.04, 0.4, 3.7, 30], "600 K": [0.036, 0.35, 3.4, 28], "900 K": [0.063, 0.31, 3.0, 25]}}, "undoped_seebeck_coefficient_microvolt_per_K": {"300 K": -844, "600 K": -422, "900 K": -280}, "undoped_seebeck_coefficient_with_scattering_by_density_of_states_microvolt_per_K": {"300 K": -1061, "600 K": -521, "900 K": -333}, "undoped_seebeck_coefficient_by_axis_microvolt_per_K": {"a": {"300 K": -870, "600 K": -442, "900 K": -298}, "c": {"300 K": -777, "600 K": -369, "900 K": -230}}, "undoped_conductivity_over_relaxation_time_1e18_per_ohm_m_s": {"300 K": 4.9e-06, "600 K": 0.0072, "900 K": 0.11}, "undoped_conductivity_over_relaxation_time_by_axis_1e18_per_ohm_m_s": {"a": {"300 K": 5.3e-06, "600 K": 0.0079, "900 K": 0.12}, "c": {"300 K": 3.9e-06, "600 K": 0.0058, "900 K": 0.086}}, "undoped_carriers_of_each_sign_per_cm3": {"300 K": 14000000000000.0, "600 K": 2.4e+16, "900 K": 4.2e+17}, "fermi_level_below_the_valence_band_top_eV": {"300 K": [-0.06, 0.0, 0.09, 0.28], "600 K": [-0.21, -0.09, 0.05, 0.25], "900 K": [-0.37, -0.21, -0.02, 0.21]}, "conductivity_mass_in_electron_masses": {"300 K": [0.7, 0.73, 0.8, 0.97], "600 K": [0.83, 0.83, 0.87, 1.0], "900 K": [0.96, 0.96, 0.98, 1.1]}, "seebeck_mass_in_electron_masses": {"300 K": [0.83, 0.9, 1.1, 2.0], "600 K": [1.2, 1.3, 1.4, 2.1], "900 K": [1.6, 1.6, 1.7, 2.1]}, "highest_power_factor_over_relaxation_time_1e10_W_per_m_K2_s": {"300 K": 10, "600 K": 35, "900 K": 58}, "doping_at_that_power_factor_per_cm3": {"300 K": 1e+21, "600 K": 1e+21, "900 K": 1e+21}, "seebeck_coefficient_at_that_power_factor_microvolt_per_K": {"300 K": 59, "600 K": 113, "900 K": 154}, "with_a_coefficient_of_at_least_100_microvolt_per_K": {"highest_power_factor_over_relaxation_time_1e10_W_per_m_K2_s": {"300 K": 6.8}, "doping_at_that_power_factor_per_cm3": {"300 K": 2e+20}, "seebeck_coefficient_at_that_power_factor_microvolt_per_K": {"300 K": 100}}, "gap_of_these_bands_eV": 0.63}, "ground_state": {"method": "r²SCAN", "program": "dft", "energy_above_hull_meV_per_atom": 38, "magnetic_order": "none"}, "notes_on_the_results": {"notes": ["HSE06's levels were calculated at every k-point. A rough fit to them, from r²SCAN's bands, served only to choose the first of those k-points.", "The bands have a gap of 0.63 eV, against a gap of 0.01 eV in r²SCAN with spin–orbit coupling. HSE06 was made self-consistent on a thin k-mesh, which can widen a narrow gap by about 0.05 eV.", "Within 0.3 eV of their top, the valence bands have maxima at Γ (one valley) and at Γ (one valley, 0.06 eV lower).", "The sums count the calculated bands' states within 1.2 eV of the band edges, with BoltzTraP2's limit on the Fermi function's argument (fd._FD_XMAX) set to 60. For the second set, our script finds the mean squared velocity at each energy in bins of 0.005 meV, on up to eight randomly shifted k-meshes.", "BoltzTraP2 interpolated the bands from 202 k-points that symmetry leaves distinct, and misses further points near the edges by about 1 meV. As a check, the sums were repeated with those further points in the interpolation, with other random shifts. That changes the given tables of Seebeck coefficients and conductivities by 1% or less, with a coefficient's size taken as at least 86 μV/K and at most 500.", "If the real crystal has a gap, even HSE06 may leave it too narrow or closed, since the structure was relaxed without one, which can move the bonds that set it.", "The undoped crystal's own electrons and holes change the coefficient by 10 μV/K or more up to 10¹⁹ per cm³ at 900 K, and the second set's often at heavier doping and lower temperature too. Those values hang on the gap, and on giving electrons and holes the same relaxation time.", "The undoped values hang on the gap, and the coefficient above all on the assumption that electrons and holes have the same relaxation time. At 300 and 600 K they hold only for a perfect crystal, since a real one's defects can outnumber so few carriers.", "The highest power factor is sought among the dopings of 10¹⁷ to 10²¹ per cm³ that give the coefficient the carriers' own sign, and leave the Fermi level within 0.5 eV of the gap. At 300, 600 and 900 K it is still rising at one of those limits. At 300 K its coefficient is under 100 μV/K in size, so the carriers' own conduction of heat would leave a poor thermoelectric."]}, "run_times": {"this_property": ["r²SCAN+SOC single point with band energies, 7 runs (8 atoms, 300 k-points): from 23 s (bands at 6 k-points) to 45 s (bands at 118 k-points) on 16 vCPUs (AMD EPYC), summing to 3.5 min.", "Gaussian-process model of a hybrid's correction to the bands, 5 runs: 2 s each on 4 vCPUs (AMD EPYC), summing to 10 s.", "HSE06+SOC single point with band energies, 4 runs (8 atoms, 3×3×3 k-mesh, light settings): from 83 s (bands at 12 k-points) to 2.5 min (bands at 18 k-points) on 16 vCPUs (AMD EPYC), summing to 7.1 min.", "HSE06+SOC single point with band energies, 4 runs (8 atoms, 3×3×3 k-mesh, light settings): from 2.4 min (bands at 10 k-points) to 16 min (bands at 81 k-points) on 16 vCPUs (Intel Xeon), summing to 47 min.", "BoltzTraP2, band interpolation and Boltzmann transport, 2 runs (8 atoms, 10 bands): 34 s (234 irreducible k-points) and 38 s (202 irreducible k-points) on 4 vCPUs (AMD EPYC).", "BoltzTraP2, band interpolation and search for valleys (8 atoms, 10 bands, 202 irreducible k-points): 15 s on 4 vCPUs (AMD EPYC).", "Together these used 16 vCPU-hours."]}}